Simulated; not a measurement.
{"series": "Ions by the loss of X from WH2X, in the gas", "what_changes": "the ligand X", "about": "These values are gathered from the members' own records, and the series may have further members that aren't given here. A pair of members is compared in the methods that have both. The methods disagree on it if two put it in opposite orders, each by more than any stated margin, and it's otherwise too close to tell if one is within that margin. Signs are counted likewise. A percentage is null where the mean size is within the margin. Agreement between methods doesn't show that they're right.", "quantities": [{"quantity": "the threshold at 0 K of dissociative attachment, with the electron on what is lost, in eV", "methods_and_checks": ["A threshold is the least energy that an electron has to bring for the parts at rest, with no barrier or resonance calculated, and a negative one means that the step gives out energy. Single points in PySCF, in a triple-zeta basis with diffuse functions (quadruple zeta for CCSD(T)), on ωB97X-D3(BJ) structures, with a shared spin–orbit shift and, unless the value is vertical, zero-point energy. A member may never have been made. Each ion has the lowest form that any start reached. Other isomers weren't searched for, and may lie lower. Thresholds of attachment aren't checked against measurements."], "members": [{"member": "e⁻ + WCpH2 → WH2 + Cp⁻ (X = Cp)", "note": "The methods disagree on the spin of WCpH2: the doublet is lower in B2GP-PLYP-D3(BJ), by up to 0.05 eV. The relaxed WCpH2 is taken as the quartet in every method. ", "ωB97M-V": 2.55, "PBE0-D3(BJ)": 2.44, "r²SCAN-D4": 2.33, "B2GP-PLYP-D3(BJ)": 2.64, "CCSD(T)": 2.48}, {"member": "e⁻ + WH3 → WH2 + H⁻ (X = H)", "ωB97M-V": 2.17, "PBE0-D3(BJ)": 2.21, "r²SCAN-D4": 2.21, "B2GP-PLYP-D3(BJ)": 2.35, "CCSD(T)": 2.15}, {"member": "e⁻ + WH2F → WH2 + F⁻ (X = F)", "ωB97M-V": 2.53, "PBE0-D3(BJ)": 2.45, "r²SCAN-D4": 2.57, "B2GP-PLYP-D3(BJ)": 2.5, "CCSD(T)": 2.44}, {"member": "e⁻ + WH2Cl → WH2 + Cl⁻ (X = Cl)", "ωB97M-V": 0.93, "PBE0-D3(BJ)": 0.9, "r²SCAN-D4": 0.94, "B2GP-PLYP-D3(BJ)": 1.02, "CCSD(T)": 0.89}], "agreement": {"margin": 0.05, "all methods": {"on_each_member's_sign": {"agree": 4, "disagree": 0}, "on_each_pair's_order": {"agree": 5, "disagree": 1}}, "PBE0-D3(BJ) against ωB97M-V": {"on_each_member's_sign": {"agree": 4, "disagree": 0}, "on_each_pair's_order": {"agree": 5, "disagree": 0, "too_close_to_tell": 1}, "mean_difference": -0.045, "mean_absolute_difference_as_percent_of_the_mean_size": 3.2, "mean_absolute_difference_in_changes_between_members_as_percent_of_their_mean_size": 9.6}, "r²SCAN-D4 against ωB97M-V": {"on_each_member's_sign": {"agree": 4, "disagree": 0}, "on_each_pair's_order": {"agree": 5, "disagree": 0, "too_close_to_tell": 1}, "mean_difference": -0.0325, "mean_absolute_difference_as_percent_of_the_mean_size": 3.8, "mean_absolute_difference_in_changes_between_members_as_percent_of_their_mean_size": 15.5}, "B2GP-PLYP-D3(BJ) against ωB97M-V": {"on_each_member's_sign": {"agree": 4, "disagree": 0}, "on_each_pair's_order": {"agree": 5, "disagree": 0, "too_close_to_tell": 1}, "mean_difference": 0.0825, "mean_absolute_difference_as_percent_of_the_mean_size": 4.8, "mean_absolute_difference_in_changes_between_members_as_percent_of_their_mean_size": 12.1}, "CCSD(T) against ωB97M-V": {"on_each_member's_sign": {"agree": 4, "disagree": 0}, "on_each_pair's_order": {"agree": 5, "disagree": 0, "too_close_to_tell": 1}, "mean_difference": -0.055, "mean_absolute_difference_as_percent_of_the_mean_size": 2.7, "mean_absolute_difference_in_changes_between_members_as_percent_of_their_mean_size": 4.6}}}, {"quantity": "the threshold at 0 K of dissociative ionisation, in eV", "methods_and_checks": ["A threshold is the least energy that an electron has to bring for the parts at rest, with no barrier or resonance calculated, and a negative one means that the step gives out energy. Single points in PySCF, in a triple-zeta basis with diffuse functions (quadruple zeta for CCSD(T)), on ωB97X-D3(BJ) structures, with a shared spin–orbit shift and, unless the value is vertical, zero-point energy. A member may never have been made. Each ion has the lowest form that any start reached. Other isomers weren't searched for, and may lie lower. The check that follows covers only the members that are marked as within it. On 16 measured thresholds of dissociative ionisation (of halomethanes, three hydrides and three carbonyls), ωB97M-V is off by a mean of 0.25 eV (2.1%), which passes the limit of 3% that was set beforehand, as do its trends."], "members": [{"member": "e⁻ + WCpH2 → WH2⁺ (rearranged) + Cp + 2 e⁻ (X = Cp)", "note": "WH2⁺ has 1 new H–H contact at a bonding distance (0.80 Å). So this value isn't comparable with an intact ion's. The methods disagree on the spin of WCpH2: the doublet is lower in B2GP-PLYP-D3(BJ), by up to 0.05 eV. The relaxed WCpH2 is taken as the quartet in every method. ", "ωB97M-V": 12.64, "PBE0-D3(BJ)": 12.5, "r²SCAN-D4": 12.44, "B2GP-PLYP-D3(BJ)": 12.74, "CCSD(T)": 12.49}, {"member": "e⁻ + WH3 → WH2⁺ (rearranged) + H + 2 e⁻ (X = H)", "note": "WH2⁺ has 1 new H–H contact at a bonding distance (0.80 Å). So this value isn't comparable with an intact ion's.", "ωB97M-V": 11.24, "PBE0-D3(BJ)": 11.12, "r²SCAN-D4": 11.31, "B2GP-PLYP-D3(BJ)": 11.12, "CCSD(T)": 11.06}, {"member": "e⁻ + WH2F → WH2⁺ (rearranged) + F + 2 e⁻ (X = F)", "note": "WH2⁺ has 1 new H–H contact at a bonding distance (0.80 Å). So this value isn't comparable with an intact ion's.", "ωB97M-V": 14.18, "PBE0-D3(BJ)": 14.01, "r²SCAN-D4": 14.28, "B2GP-PLYP-D3(BJ)": 14.12, "CCSD(T)": 13.98}, {"member": "e⁻ + WH2Cl → WH2⁺ (rearranged) + Cl + 2 e⁻ (X = Cl)", "note": "WH2⁺ has 1 new H–H contact at a bonding distance (0.80 Å). So this value isn't comparable with an intact ion's.", "ωB97M-V": 12.82, "PBE0-D3(BJ)": 12.76, "r²SCAN-D4": 12.94, "B2GP-PLYP-D3(BJ)": 12.79, "CCSD(T)": 12.61}], "agreement": {"margin": 0.05, "all methods": {"on_each_member's_sign": {"agree": 4, "disagree": 0}, "on_each_pair's_order": {"agree": 5, "disagree": 0, "too_close_to_tell": 1}}, "PBE0-D3(BJ) against ωB97M-V": {"on_each_member's_sign": {"agree": 4, "disagree": 0}, "on_each_pair's_order": {"agree": 6, "disagree": 0}, "mean_difference": -0.123, "mean_absolute_difference_as_percent_of_the_mean_size": 1.0, "mean_absolute_difference_in_changes_between_members_as_percent_of_their_mean_size": 3.9}, "r²SCAN-D4 against ωB97M-V": {"on_each_member's_sign": {"agree": 4, "disagree": 0}, "on_each_pair's_order": {"agree": 6, "disagree": 0}, "mean_difference": 0.0225, "mean_absolute_difference_as_percent_of_the_mean_size": 1.0, "mean_absolute_difference_in_changes_between_members_as_percent_of_their_mean_size": 11.0}, "B2GP-PLYP-D3(BJ) against ωB97M-V": {"on_each_member's_sign": {"agree": 4, "disagree": 0}, "on_each_pair's_order": {"agree": 5, "disagree": 0, "too_close_to_tell": 1}, "mean_difference": -0.0275, "mean_absolute_difference_as_percent_of_the_mean_size": 0.6, "mean_absolute_difference_in_changes_between_members_as_percent_of_their_mean_size": 7.7}, "CCSD(T) against ωB97M-V": {"on_each_member's_sign": {"agree": 4, "disagree": 0}, "on_each_pair's_order": {"agree": 6, "disagree": 0}, "mean_difference": -0.185, "mean_absolute_difference_as_percent_of_the_mean_size": 1.5, "mean_absolute_difference_in_changes_between_members_as_percent_of_their_mean_size": 2.2}}}, {"quantity": "the threshold at 0 K of dissociative attachment, with the electron on what remains, in eV", "methods_and_checks": ["A threshold is the least energy that an electron has to bring for the parts at rest, with no barrier or resonance calculated, and a negative one means that the step gives out energy. Single points in PySCF, in a triple-zeta basis with diffuse functions (quadruple zeta for CCSD(T)), on ωB97X-D3(BJ) structures, with a shared spin–orbit shift and, unless the value is vertical, zero-point energy. A member may never have been made. Each ion has the lowest form that any start reached. Other isomers weren't searched for, and may lie lower. Thresholds of attachment aren't checked against measurements."], "members": [{"member": "e⁻ + WCpH2 → WH2⁻ + Cp (X = Cp)", "note": "The methods disagree on the spin of WCpH2: the doublet is lower in B2GP-PLYP-D3(BJ), by up to 0.05 eV. The relaxed WCpH2 is taken as the quartet in every method. ", "ωB97M-V": 3.59, "PBE0-D3(BJ)": 3.42, "r²SCAN-D4": 3.3, "B2GP-PLYP-D3(BJ)": 3.84, "CCSD(T)": 3.49}, {"member": "e⁻ + WH3 → WH2⁻ + H (X = H)", "ωB97M-V": 2.19, "PBE0-D3(BJ)": 2.04, "r²SCAN-D4": 2.17, "B2GP-PLYP-D3(BJ)": 2.22, "CCSD(T)": 2.07}, {"member": "e⁻ + WH2F → WH2⁻ + F (X = F)", "ωB97M-V": 5.13, "PBE0-D3(BJ)": 4.92, "r²SCAN-D4": 5.14, "B2GP-PLYP-D3(BJ)": 5.22, "CCSD(T)": 4.99}, {"member": "e⁻ + WH2Cl → WH2⁻ + Cl (X = Cl)", "ωB97M-V": 3.78, "PBE0-D3(BJ)": 3.67, "r²SCAN-D4": 3.79, "B2GP-PLYP-D3(BJ)": 3.89, "CCSD(T)": 3.61}], "agreement": {"margin": 0.05, "all methods": {"on_each_member's_sign": {"agree": 4, "disagree": 0}, "on_each_pair's_order": {"agree": 5, "disagree": 0, "too_close_to_tell": 1}}, "PBE0-D3(BJ) against ωB97M-V": {"on_each_member's_sign": {"agree": 4, "disagree": 0}, "on_each_pair's_order": {"agree": 6, "disagree": 0}, "mean_difference": -0.16, "mean_absolute_difference_as_percent_of_the_mean_size": 4.4, "mean_absolute_difference_in_changes_between_members_as_percent_of_their_mean_size": 3.6}, "r²SCAN-D4 against ωB97M-V": {"on_each_member's_sign": {"agree": 4, "disagree": 0}, "on_each_pair's_order": {"agree": 6, "disagree": 0}, "mean_difference": -0.0725, "mean_absolute_difference_as_percent_of_the_mean_size": 2.2, "mean_absolute_difference_in_changes_between_members_as_percent_of_their_mean_size": 10.3}, "B2GP-PLYP-D3(BJ) against ωB97M-V": {"on_each_member's_sign": {"agree": 4, "disagree": 0}, "on_each_pair's_order": {"agree": 5, "disagree": 0, "too_close_to_tell": 1}, "mean_difference": 0.12, "mean_absolute_difference_as_percent_of_the_mean_size": 3.3, "mean_absolute_difference_in_changes_between_members_as_percent_of_their_mean_size": 7.5}, "CCSD(T) against ωB97M-V": {"on_each_member's_sign": {"agree": 4, "disagree": 0}, "on_each_pair's_order": {"agree": 6, "disagree": 0}, "mean_difference": -0.132, "mean_absolute_difference_as_percent_of_the_mean_size": 3.6, "mean_absolute_difference_in_changes_between_members_as_percent_of_their_mean_size": 2.6}}}]}